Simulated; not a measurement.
{"formula": "Cs2RbIrCl6", "space_group": "Fm-3m", "property": "orbital make-up of the electronic states", "method": {"name": "r²SCAN+rVV10, with Löwdin's projections of the states", "program": "our DFT code", "known_error": "In our tests on 61 crystals, our DFT code and VASP agreed within 0.05 eV on a centre and 1 point on a share nine times in ten, but another choice of orbitals often changes a share by 10 to 60% of itself, and typically moves a centre by 0.1 eV, or by 0.3 for an early metal's d and 0.7 for a metal's p."}, "notes": ["Our DFT code projects the states on free atoms' orbitals, made orthogonal by Löwdin's method, and our own script averages over energy, so counts and shares are approximate.", "A shell's centre is the mean energy of the middle 80% of its filled states, over all its element's atoms, and its marks are the means around their 10% and 90% points. Its count includes its share of the bonds, so a formally empty shell has one too.", "Energies are from the valence-band top, and states are counted down to −12 eV, or −17 for Cs 5p, Rb 4p and Cl 3p. A shell may have gaps between its marks, so its centre is a mean and needn't be a level. Weight in a distant band can pull a mark far out, and the centre too.", "The shares of the highest filled and the lowest empty state are means over any states that are degenerate with them. Those within 0.3 eV can differ, since a flatter band nearby can outweigh that state.", "The rest of the states lies in shells that aren't named, such as most elements' outer s, or in no orbital, as between the atoms. Most metals' empty p shells aren't projected on, so their neighbours' counts and shares take in part of that weight.", "The empty d shell of Cs isn't projected on, so the other atoms' shares take in part of that weight.", "These states are calculated without spin–orbit coupling, which would split Cs 5p, Ir 5d and Rb 4p.", "The remaining notes are on the crystal's structure and ground state.", "In our tests on compounds of Rh, Ir, Pd, Pt or Au with oxygen or a halogen, the gap in r²SCAN+rVV10 was typically 30 to 50% narrower than HSE06's, which may itself be too wide.", "With spin–orbit coupling a gap in r²SCAN+rVV10 is usually too narrow, so it needn't be nearer the real one than the gap without."], "values": {"filled_shells": {"Cs 5p": {"electrons_per_atom": 6.0, "centre_eV": -7.54, "lower_mark_eV": -7.6, "upper_mark_eV": -7.5}, "Rb 4p": {"electrons_per_atom": 6.0, "centre_eV": -10.18, "lower_mark_eV": -10.2, "upper_mark_eV": -9.8}, "Ir 5d": {"electrons_per_atom": 7.4, "centre_eV": -2.08, "lower_mark_eV": -4.8, "upper_mark_eV": -0.1}, "Cl 3p": {"electrons_per_atom": 5.6, "centre_eV": -2.85, "lower_mark_eV": -4.8, "upper_mark_eV": -1.4}}, "shares_within_0.3_eV_of_the_valence_band_top_percent": {"Ir 5d": 65, "Cl 3p": 32, "the rest": 3}, "shares_within_0.3_eV_of_the_conduction_band_bottom_percent": {"Ir 5d": 52, "Cl 3p": 33, "the rest": 16}, "shares_of_the_highest_filled_state_percent": {"Ir 5d": 64, "Cl 3p": 35, "the rest": 1}, "shares_of_the_lowest_empty_state_percent": {"Ir 5d": 52, "Cl 3p": 29, "the rest": 20}}, "structure": {"cell": {"a": 10.725}, "sites": [["Cs", "8c", 0.25, 0.25, 0.25], ["Rb", "4a", 0, 0, 0], ["Ir", "4b", 0.5, 0.5, 0.5], ["Cl", "24e", 0.2812, 0, 0]], "relaxed_in": "r²SCAN+rVV10", "starting_structure": "a calculated one from the Alexandria database"}, "ground_state": {"method": "r²SCAN+rVV10", "program": "our DFT code", "energy_above_hull_meV_per_atom": 8, "magnetic_order": "none"}, "notes_on_the_results": {"notes": ["The highest energy at which Cs 5p holds most of the states is −7.45 eV, and the next band begins 1.80 eV above that. The highest energy at which Rb 4p holds most of the states is −10.15 eV, and the next band begins 2.45 eV above that."]}, "run_times": {"this_property": ["Our DFT code, r²SCAN+rVV10 single point with density of states (10 atoms, 4×4×4 k-mesh, 9×9×9 k-mesh for the density of states): 12 s on 16 vCPUs (Intel Xeon)."]}}